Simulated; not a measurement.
{"formula": "Pt9Ag3B5", "space_group": "P-62m", "property": "optical response and colour of a metal", "method": {"name": "r²SCAN", "program": "dft", "known_error": "In our tests on 21 metals, its reflectance near 633 nm missed the measured one by 4 percentage points in the median, but by 19 to 28 in copper, TiN and AuAl₂, and in an earlier test by 38 in VN."}, "notes": ["The spectrum is that of independent particles, without local fields or spin–orbit coupling. The free electrons' damping isn't calculated, but taken as 0.1 eV. The transitions between bands are smeared by 0.1 eV, and their lifetimes, which would smooth peaks and dips, are left out.", "A reflectance is a flat surface's at normal incidence, and the colour is that of its mirror reflection in daylight. They and ε are means over polarisations. The film is free-standing and has that mean ε, and the sunlight is AM1.5G. The sphere is far smaller than the wavelength, and a value for a range is a mean over photon energy.", "The lowest plasmon is taken as the first energy at which ε₁ rises through zero with an ε₂ under 2, or under 5 if that zero is sharp. The strongest peak of energy loss can lie far higher. Over 8 eV ε₁ often grazes zero, so the plasmon can be many eV wide, and another zero could have counted. Its energy hasn't been tested against measurement."], "structure": {"cell": {"a": 9.462, "c": 2.864}, "sites": [["Pt", "3f", 0.1701, 0, 0], ["Pt", "6k", 0.2028, 0.7435, 0.5], ["Ag", "3f", 0.4599, 0, 0], ["B", "2c", "1/3", "2/3", 0], ["B", "3g", 0.8026, 0, 0.5]], "relaxed_in": "r²SCAN", "starting_structure": "a guess, made by putting other elements into another crystal's structure, and relaxing or resizing it with learned potentials"}, "values": {"unscreened_plasma_energy_of_free_electrons_eV": 3.63, "least_unscreened_plasma_energy_over_polarisations_eV": 2.38, "polarisation_of_plasmon_and_onset": "along c", "lowest_plasmon_eV": 20.21, "interband_onset_eV": null, "reflectance_percent": {"450 nm": 49, "550 nm": 55, "633 nm": 56, "650 nm": 56}, "permittivity_at_633_nm": {"ε1": -0.41, "ε2": 23}, "interband_ε2": {"0.5 eV": 74, "0.75 eV": 39, "1 eV": 34, "1.25 eV": 44, "1.5 eV": 28, "2 eV": 22, "3 eV": 13, "5 eV": 8.0}, "plasmonic_quality_−ε1/ε2_at_633_nm": 0.02, "colour_CIELAB": {"L*": 79, "a*": -1, "b*": 5, "C*": 5}, "sunlight_absorbed_by_an_opaque_piece_percent": 41, "daylight_through_a_10_nm_film_percent": 22, "width_of_hyperbolic_range_eV": 0.0, "absorption_of_a_small_sphere_in_water_um2_per_um3": {"400 to 700 nm": 16, "700 to 1350 nm": 4.5}, "mean_interband_ε2_from_800_to_2500_nm": 41}, "ground_state": {"method": "r²SCAN", "program": "dft", "energy_above_hull_meV_per_atom": 78, "magnetic_order": "none"}, "notes_on_the_results": {"notes": ["The free electrons' plasma energy is 3.63 eV (2.4 across c and 5.3 along c). The plasmon is given for light polarised along c, where the crystal conducts best. That polarisation's ε₁ first rises through zero at 3.09 eV, but with an ε₂ of 9.8 that is too damped to count as a plasmon. The lowest zero that is sharp, or has little loss, is the plasmon at 20.21 eV.", "Up to 8 eV, the mean ε₂ of the transitions between bands has a local peak of 44 at 1.2 eV. For light polarised along c, the ε₂ of the transitions between bands is already over 1 at 0.3 eV, the lowest energy that is looked at, so no onset is given. A clear window, in which it stays under 1 just above the plasmon, is looked for only where the plasmon lies under 5 eV.", "At 633 nm, depending on the polarisation, it reflects 58% across c and 51% along c, a contrast of 7 points.", "The absorption of a small sphere of it in water has no strong, clear peak between 0.5 and 5 eV, but rises to 52 μm² per μm³ by 5 eV. The sphere's plasmon needs ε₁ near −3.5 and a small ε₂.", "From 0.3 eV, the lowest energy that is looked at, to 1.34 eV, ε₁ is negative for one polarisation and positive for another, and that is the widest of several such stretches. But to count as hyperbolic it has to be larger in size than ε₂ in both, and no such range is 0.05 eV wide. Within that stretch it comes nearest at 0.98 eV, where ε is 22 + 36i across c and −20 + 34i along c."]}, "run_times": {"this_property": ["r²SCAN single point with independent-particle optics (17 atoms, 375 k-points, 235 bands, k·p interpolation between the k-points): 5.1 min on 4 vCPUs (Intel Xeon)."]}}